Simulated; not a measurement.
{"formula": "Mg2SnN", "space_group": "P6_3/mmc", "property": "optical response and colour of a metal", "method": {"name": "r²SCAN", "program": "dft", "known_error": "In our tests on 21 metals, its reflectance near 633 nm missed the measured one by 4 percentage points in the median, but by 19 to 28 in copper, TiN and AuAl₂, and in an earlier test by 38 in VN."}, "notes": ["The spectrum is that of independent particles, without local fields or spin–orbit coupling. The free electrons' damping isn't calculated, but taken as 0.1 eV. The transitions between bands are smeared by 0.1 eV, and their lifetimes, which would smooth peaks and dips, are left out.", "The lowest plasmon is taken as the first energy at which ε₁ rises through zero with an ε₂ under 2, or under 5 if that zero is sharp. The strongest peak of energy loss can lie far higher. Over 8 eV ε₁ often grazes zero, so the plasmon can be many eV wide, and another zero could have counted. Its energy hasn't been tested against measurement."], "values": {"unscreened_plasma_energy_of_free_electrons_eV": 6.18, "least_unscreened_plasma_energy_over_polarisations_eV": 1.96, "polarisation_of_plasmon_and_onset": "across c", "lowest_plasmon_eV": 10.64, "interband_onset_eV": null, "reflectance_percent": {"450 nm": 59, "550 nm": 59, "633 nm": 63, "650 nm": 63}, "permittivity_at_633_nm": {"ε1": -6.6, "ε2": 6.8}, "interband_ε2": {"0.5 eV": 36, "0.75 eV": 7.2, "1 eV": 2.9, "1.25 eV": 1.9, "1.5 eV": 9.2, "2 eV": 6.1, "3 eV": 6.1, "5 eV": 5.2}, "plasmonic_quality_−ε1/ε2_at_633_nm": 0.97, "colour_CIELAB": {"L*": 82, "a*": 2, "b*": 1, "C*": 2}, "sunlight_absorbed_by_an_opaque_piece_percent": 38, "daylight_through_a_10_nm_film_percent": 37, "width_of_hyperbolic_range_eV": 1.38, "absorption_of_a_small_sphere_in_water_um2_per_um3": {"400 to 700 nm": 19, "700 to 1350 nm": 2.8}, "mean_interband_ε2_from_800_to_2500_nm": 7.3}, "structure": {"cell": {"a": 3.225, "c": 15.002}, "sites": [["Mg", "4f", "1/3", "2/3", 0.5679], ["Sn", "2c", "1/3", "2/3", 0.25], ["N", "2a", 0, 0, 0]], "relaxed_in": "r²SCAN", "starting_structure": "a calculated one, made by putting other elements into a structure from the Materials Project or the Crystallography Open Database and relaxing it with the learned potential PET-OMat"}, "ground_state": {"method": "r²SCAN", "program": "dft", "energy_above_hull_meV_per_atom": 58, "magnetic_order": "none"}, "notes_on_the_results": {"notes": ["A reflectance is a flat surface's at normal incidence, and the colour is that of its mirror reflection in daylight. They and ε are means over polarisations. The film is free-standing, and the sunlight is AM1.5G. The sphere is far smaller than the wavelength, and a value for a range is a mean over photon energy.", "The crystal is so anisotropic that the film is calculated from the whole tensor of ε, and not from its mean. The film's value is the daylight that passes through flat grains which are much wider than the wavelength, averaged over all their orientations, for unpolarised light that falls face on. A single crystal 10 nm thick would pass 25 to 49%, depending on its orientation. A film whose grains are far smaller than its thickness would pass 38%, by Bruggeman's effective medium. We haven't tested either model of the grains against a measured film, and grains of a size between them can give a value outside both.", "The free electrons' plasma energy is 6.18 eV (7.4 across c and 2.0 along c). The plasmon is given for light polarised across c, where the crystal conducts best. That polarisation's ε₁ first rises through zero at 7.33 eV, but with an ε₂ of 2.4 that is too damped to count as a plasmon. With such a loss a zero counts only if its width is under a fifth of its energy, and this one's width is 3.09 eV. The lowest zero that is sharp, or has little loss, is the plasmon at 10.64 eV.", "Up to 8 eV, the mean ε₂ of the transitions between bands has local peaks of 15 at 1.6 eV and 11 at 4.0 eV. For light polarised across c, the ε₂ of the transitions between bands is already over 1 at 0.3 eV, the lowest energy that is looked at, so no onset is given. A clear window, in which it stays under 1 just above the plasmon, is looked for only where the plasmon lies under 5 eV.", "At 633 nm, by axis, ε is −16 + 9.3i across c and 12 + 2.0i along c. Depending on the polarisation, it reflects 79% across c and 30% along c, a contrast of 49 points.", "Between 0.5 and 5 eV, a small sphere of it in water absorbs with its most prominent peak at 4.68 eV, where its cross-section for each volume is 142 μm² per μm³ and ε is −2.8 + 2.4i for the polarisation that absorbs most. The sphere's plasmon needs ε₁ near −3.5 and a small ε₂.", "From 1.69 eV to 3.07 eV the crystal is hyperbolic: ε₁ is negative for one polarisation and positive for another, and in both larger in size than ε₂. The loss matters least at 1.96 eV, where ε is −16 + 9.2i across c and 12 + 2.0i along c. Its lower end is set by the negative ε₁, and just beyond it ε is −20 + 20i across c. Its upper end is set by the negative ε₁, and just beyond it ε is −4.6 + 4.6i across c. The next widest such range is from 0.81 to 1.45 eV."]}, "run_times": {"this_property": ["r²SCAN single point with independent-particle optics (8 atoms, 588 k-points, 41 empty bands, k·p interpolation between the k-points): 28 min on 4 vCPUs (AMD EPYC)."]}}